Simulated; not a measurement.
{"formula": "C18H12CrF6", "space_group": "P-1", "property": "relaxed structure and formation energy", "method": {"name": "r²SCAN+rVV10", "program": "dft", "known_error": "On molecular and organic crystals with hydrogen in our tests, none with a Hubbard U, it put 14 formation energies 0.1 eV per atom below their measured enthalpies, and made volumes 5% too small, on average. Its competing phases and elements may have used any of our builds. Put on one zero, their energies agreed within 0.13 meV per atom in nine of ten, but about one magnetic run in fifty ended in another state."}, "notes": ["The hull is built from a list of measured and predicted phases of these elements, in the same method. Most of those were relaxed by a learned potential and then loosely by DFT, which in a few left the potential's cell as it was.", "In our tests the cohesive energies of 22 transition metals missed by 0.4 eV per atom on average, and a compound carries its elements' errors in proportion.", "The formation energy leaves out zero-point energy, which matters with so much hydrogen.", "The cohesive energy is relative to free atoms, and not to free molecules.", "An organic compound can lie far above the hull and still keep, since its bonds change only over high barriers.", "The groups are judged by their atoms' distances, and leave out bonds to metals.", "A label such as C1 counts that element's sites, in the structure's order.", "Our list of phases has no other structure of this formula, so none was compared."], "caution": "Some of these results are doubtful; see the notes after them.", "values": {"formation_energy_eV_per_atom": -0.294, "energy_above_hull_meV_per_atom": 395, "cohesive_energy_eV_per_atom": 5.05, "band_gap_eV": 1.21, "gap_is_direct": false, "least_direct_gap_eV": 1.34, "density_g_per_cm3": 1.83, "volume_Å3_per_atom": 9.68, "magnetic_order": "none", "covalent_groups_of_non_metals_per_formula_unit": {"C6H6": 2, "C6F6": 1}, "dimensions_of_bonding": 0, "is_polar": false, "nearest_neighbours_Å": {"C–H": 1.08, "C–F": 1.33, "Cr–C": 2.13}, "neighbours": {"Cr": "12 C (8 at 2.13 and 4 at 2.14 Å)", "C1, C2, C3, C4, C5 and C6": "1 H at 1.08 Å, 2 C at 1.41 to 1.42 Å (C–C–C 120°) and 1 Cr at 2.13 to 2.14 Å", "C7, C8 and C9": "1 F at 1.33 Å and 2 C at 1.38 Å", "H1, H2, H3, H4, H5 and H6": "1 C at 1.08 Å", "F1, F2 and F3": "1 C at 1.33 Å"}, "lowest_mixture_of_other_formulas": [{"formula": "C", "share_of_atoms": 0.426}, {"formula": "CH4", "space_group": "I-43m", "share_of_atoms": 0.304, "formation_energy_eV_per_atom": -0.258, "structure_is_from": "the Materials Project"}, {"formula": "HF", "space_group": "Cmc2_1", "share_of_atoms": 0.162, "formation_energy_eV_per_atom": -1.678, "structure_is_from": "our own calculations"}, {"formula": "CrF3", "space_group": "R-3c", "share_of_atoms": 0.108, "formation_energy_eV_per_atom": -3.133, "structure_is_from": "the Materials Project"}], "energy_above_that_mixture_meV_per_atom": 395}, "measured": ["Measured at an unlisted temperature: a = 6.610 Å, b = 7.325 Å, c = 9.263 Å, α = 97.53°, β = 100.03° and γ = 112.33° (Aspley et al., Chemical Communications, 1999; COD 7110482). The relaxed volume is 10.2% smaller. In the measured cell, the relaxed fractional coordinates put every atom but H within 0.20 Å of its measured place, and every H within 0.33 Å. A measured place of H is often rough, above all where it was found with X-rays, which hardly see H and put it too near the atom that it is bonded to.", "Measured: volume 10.78 Å³/atom (293 K, diffraction)."], "structure": {"cell": {"a": 6.278, "b": 7.287, "c": 8.809, "alpha": 96.24, "beta": 100.36, "gamma": 112.86}, "sites": [["Cr", "1a", 0, 0, 0], ["C", "2i", 0.0206, 0.1071, 0.2402], ["C", "2i", 0.0126, 0.2559, 0.1515], ["C", "2i", 0.1908, 0.0261, 0.2333], ["C", "2i", 0.1743, 0.3232, 0.0552], ["C", "2i", 0.3539, 0.0941, 0.138], ["C", "2i", 0.3451, 0.2422, 0.0483], ["C", "2i", 0.3536, 0.4506, 0.6035], ["C", "2i", 0.353, 0.5982, 0.5169], ["C", "2i", 0.5007, 0.3531, 0.5865], ["H", "2i", 0.1237, 0.6878, 0.8473], ["H", "2i", 0.1101, 0.9511, 0.6918], ["H", "2i", 0.1899, 0.9063, 0.2963], ["H", "2i", 0.16, 0.4292, -0.019], ["H", "2i", 0.479, 0.0268, 0.1288], ["H", "2i", 0.4615, 0.2874, 0.969], ["F", "2i", 0.2152, 0.4033, 0.7043], ["F", "2i", 0.2159, 0.6958, 0.5351], ["F", "2i", 0.5001, 0.2107, 0.6697]], "relaxed_in": "r²SCAN+rVV10", "before_relaxation": {"source": "a measured one from the Crystallography Open Database", "space_group": "P-1", "cell": {"a": 6.61, "b": 7.325, "c": 9.263, "alpha": 97.53, "beta": 100.03, "gamma": 112.33}, "sites": [["Cr", "1a", 0, 0, 0], ["C", "2i", 0.0233, 0.1151, 0.2293], ["C", "2i", 0.0251, 0.2616, 0.1468], ["C", "2i", 0.1766, 0.0273, 0.2235], ["C", "2i", 0.18, 0.3209, 0.0579], ["C", "2i", 0.3319, 0.086, 0.1349], ["C", "2i", 0.3323, 0.2323, 0.0523], ["C", "2i", 0.3578, 0.4559, 0.5931], ["C", "2i", 0.3658, 0.6014, 0.5143], ["C", "2i", 0.4904, 0.3533, 0.5786], ["H", "2i", 0.077, 0.6798, 0.8493], ["H", "2i", 0.0798, 0.924, 0.7119], ["H", "2i", 0.1757, 0.9297, 0.2786], ["H", "2i", 0.1812, 0.4187, 0.0029], ["H", "2i", 0.4342, 0.0277, 0.1311], ["H", "2i", 0.4349, 0.2709, 0.9931], ["F", "2i", 0.2187, 0.4135, 0.6861], ["F", "2i", 0.2389, 0.7042, 0.5293], ["F", "2i", 0.48, 0.2096, 0.6569]]}}, "notes_on_the_results": {"notes": ["DFT reaches this structure both by itself and after a learned potential has taken the relaxation's first steps. No distortion of lower symmetry was looked for, except any that an order of spins or orbitals brings, so the crystal may be unstable against one.", "Its volume ends 10% smaller than in the measured structure from which it began. The calculation leaves out thermal and zero-point expansion.", "The strongest bonds, judged by their lengths, form separate CrC₁₂H₁₂ and C₆F₆ groups, and the shortest contact between those is H–H at 2.34 Å. That joins two of one kind of part, and not parts of different kinds. Between atoms other than H it is F–F at 2.90 Å.", "The formation energy is relative to antiferromagnetic bcc Cr, graphite, H₂ molecules and F₂ molecules.", "No moments survive from a start with parallel spins.", "Other spin states of Cr were relaxed from the one that is given, of a net 0 μB per Cr, with any net moment held. They kept its symmetry, so another distortion could lower them. The state of 2 μB lies 1181 meV per Cr higher, and has no gap, so it may well need such a distortion.", "The band gap is indirect, from the zone-boundary point k = (−0.5, 0.5, 0.5) to Γ. The least direct gap lies at Γ. Here k is in the reciprocal axes of the conventional cell.", "In our tests on crystals of molecules, so narrow a gap in r²SCAN+rVV10 was typically 25 to 40% narrower than HSE06's."]}, "run_times": {"relaxation_and_ground_state": ["The learned potential PET-OMat, first guess at the structure, which DFT may not use (37 atoms): 29 s on 4 vCPUs (AMD EPYC).", "r²SCAN+rVV10 single point, 3 runs (37 atoms, spin-polarised): from 9 s (30 k-points) to 38 s (120 k-points) on 16 vCPUs (AMD EPYC), summing to 59 s.", "r²SCAN+rVV10 relaxation, 8 runs (37 atoms): from 9 s (36 k-points, 6 steps) to 57 s (24 k-points, 9 steps) on 16 vCPUs, summing to 4.3 min.", "r²SCAN+rVV10 single point with band energies, 2 runs (37 atoms, 36 k-points): 10 s (bands at 29 k-points) and 16 s (bands at 117 k-points) on 16 vCPUs (AMD EPYC).", "Together these used 93 vCPU-minutes."]}}